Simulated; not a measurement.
{"formula": "Hf2TaNi9", "space_group": "P4/mmm", "property": "electric field gradients and quadrupole couplings", "method": {"name": "r²SCAN", "program": "our DFT code", "known_error": "In our tests on 74 crystals, 83 quadrupole couplings of various elements lay typically 10% from the measured ones, and within 25% four times in five, though small ones can be far off."}, "notes": ["The gradients are for atoms at rest. Vzz is the tensor's principal value of largest size. A coupling is the size of eQVzz/h, for the isotope's tabulated quadrupole moment Q (Stone, IAEA, INDC(NDS)-0833, 2021). A site's number counts its element's sites in the structure's order.", "Spin–orbit coupling is left out, which can move the gradients at and beside Hf and Ta. In our tests it moved some heavy elements' by next to nothing, and Bi's in Bi₂Se₃ by over half.", "The gradient at Ni1, Ni2, Ni3 and Ni4 is less sure than the known error says. In our repeats of gradients over 0.3 × 10²¹ V/m² that passed our other checks, our DFT code's and VASP's sizes differed by over a quarter at 17 of 48 sites of Ni and 12 of 44 of Ir, against 4% of all others."], "caution": "Some of these results are doubtful; see the notes after them.", "values": {"sites": {"Hf": {"Vzz_1e21_V_per_m2": -3.03, "asymmetry": 0.0, "Vzz_axis": "along c", "isotope": "177Hf", "quadrupole_coupling_size_MHz": 247, "highest_NQR_line_MHz": 52.8}, "Ta": {"Vzz_1e21_V_per_m2": 7.02, "asymmetry": 0.0, "isotope": "181Ta", "quadrupole_coupling_size_MHz": 538, "highest_NQR_line_MHz": 115}, "Ni1": {"Vzz_1e21_V_per_m2": -0.16, "asymmetry": 0.0, "isotope": "61Ni", "quadrupole_coupling_size_MHz": 0.63, "highest_NQR_line_MHz": 0.315}, "Ni2": {"Vzz_1e21_V_per_m2": -2.88, "asymmetry": 0.62, "isotope": "61Ni", "quadrupole_coupling_size_MHz": 11.3, "highest_NQR_line_MHz": 5.99}, "Ni3": {"Vzz_1e21_V_per_m2": -3.52, "asymmetry": 0.0, "isotope": "61Ni", "quadrupole_coupling_size_MHz": 13.8, "highest_NQR_line_MHz": 6.9}, "Ni4": {"Vzz_1e21_V_per_m2": -2.56, "asymmetry": 0.38, "isotope": "61Ni", "quadrupole_coupling_size_MHz": 10.0, "highest_NQR_line_MHz": 5.12}}}, "structure": {"cell": {"a": 3.681, "c": 11.044}, "sites": [["Hf", "2g", 0, 0, 0.3323], ["Ta", "1a", 0, 0, 0], ["Ni", "1c", 0.5, 0.5, 0], ["Ni", "2e", 0, 0.5, 0.5], ["Ni", "2h", 0.5, 0.5, 0.3301], ["Ni", "4i", 0, 0.5, 0.1612]], "relaxed_in": "r²SCAN", "starting_structure": "a calculated one from the Alexandria database"}, "ground_state": {"method": "r²SCAN", "program": "our DFT code", "energy_above_hull_meV_per_atom": 85, "magnetic_order": "none"}, "notes_on_the_results": {"notes": ["At Ta, Ni1, Ni2, Ni3 and Ni4, a coarser mesh of k-points may change the gradient by up to a quarter, or by 0.04 × 10²¹ V/m² where it is small."]}, "run_times": {"this_property": ["Our DFT code, r²SCAN single point with electric field gradients (12 atoms, 1,152 k-points): 56 s on 16 vCPUs (Intel Xeon).", "Our DFT code, r²SCAN single point with electric field gradients (12 atoms, 588 k-points): 65 s on 4 vCPUs (Intel Xeon).", "Together these used 19 vCPU-minutes."]}}